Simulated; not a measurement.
{"series": "A free film of polar orthorhombic (Pca2₁) Hf0.5Zr0.5O2 with (011) faces, at its crystal's own lattice, with 1 × (OH⁻ added on the polarisation's positive face and H⁺ added on its negative one) in the cell", "what_changes": "the thickness", "about": "These values are gathered from the members' own records, and the series may have further members that aren't given here. A pair of members is compared in the methods that have both. The methods disagree on it if two put it in opposite orders, each by more than any stated margin, and it's otherwise too close to tell if one is within that margin. Signs are counted likewise. A percentage is null where the mean size is within the margin. Agreement between methods doesn't show that they're right.", "quantities": [{"quantity": "the mean surface energy of its two faces, against free H2O at 0 K, in J/m²", "methods_and_checks": ["Single points, in VASP unless another code is named, on r²SCAN+rVV10 structures that the learned potential PET-MAD searched, at 0 K with static nuclei. One-shot HSE06 is HSE06's energy and levels on r²SCAN+rVV10's orbitals, without self-consistency. It hasn't been checked against measurements. A search with twice the effort, from another seed, found a lower form, by over 0.02 J/m², in 3 of 34 films with an ending or moved ions that keep their phase. The largest gain was 0.09 J/m², or 8% of their mean surface energy. The records give the forms so found, but a film with no such start may have missed as much."], "members": [{"member": "4 layers", "note": "The bare film that its change counts from is only metastable, 0.52 J/m² over one that has left the phase, in r²SCAN+rVV10.", "r²SCAN+rVV10": 1.292, "r²SCAN": 1.08, "PBEsol": 0.994, "LDA": 1.15, "one-shot HSE06": 0.982, "HSE06": 0.98}, {"member": "6 layers", "note": "The bare film that its change counts from lies on another cut of the crystal, so that change includes rearranging the film from one cut to the other. The bare film that its change counts from is only metastable, 0.51 J/m² over one that has left the phase, in r²SCAN+rVV10.", "r²SCAN+rVV10": 1.398, "r²SCAN": 1.178, "PBEsol": 1.092, "LDA": 1.252, "one-shot HSE06": 1.087, "HSE06": 1.084}, {"member": "8 layers", "note": "The bare film that its change counts from is only metastable, 0.35 J/m² over one that has left the phase, in r²SCAN+rVV10.", "r²SCAN+rVV10": 1.395, "r²SCAN": 1.174, "PBEsol": 1.088, "LDA": 1.248, "one-shot HSE06": 1.082, "HSE06": 1.079}, {"member": "12 layers", "note": "The bare film that its change counts from lies on another cut of the crystal, so that change includes rearranging the film from one cut to the other. The bare film that its change counts from is only metastable, 0.46 J/m² over one that has left the phase, in r²SCAN+rVV10.", "r²SCAN+rVV10": 1.399, "r²SCAN": 1.177, "PBEsol": 1.091, "LDA": 1.251, "one-shot HSE06": 1.086}], "agreement": {"margin": 0.02, "all methods": {"on_each_member's_sign": {"agree": 4, "disagree": 0}, "on_each_pair's_order": {"agree": 3, "disagree": 0, "too_close_to_tell": 3}}, "r²SCAN against r²SCAN+rVV10": {"on_each_member's_sign": {"agree": 4, "disagree": 0}, "on_each_pair's_order": {"agree": 3, "disagree": 0, "too_close_to_tell": 3}, "mean_difference": -0.219, "mean_absolute_difference_as_percent_of_the_mean_size": 16.0, "mean_absolute_difference_in_changes_between_members_as_percent_of_their_mean_size": 9.6}, "PBEsol against r²SCAN+rVV10": {"on_each_member's_sign": {"agree": 4, "disagree": 0}, "on_each_pair's_order": {"agree": 3, "disagree": 0, "too_close_to_tell": 3}, "mean_difference": -0.305, "mean_absolute_difference_as_percent_of_the_mean_size": 22.2, "mean_absolute_difference_in_changes_between_members_as_percent_of_their_mean_size": 9.6}, "LDA against r²SCAN+rVV10": {"on_each_member's_sign": {"agree": 4, "disagree": 0}, "on_each_pair's_order": {"agree": 3, "disagree": 0, "too_close_to_tell": 3}, "mean_difference": -0.146, "mean_absolute_difference_as_percent_of_the_mean_size": 10.6, "mean_absolute_difference_in_changes_between_members_as_percent_of_their_mean_size": 5.9}, "one-shot HSE06 against r²SCAN+rVV10": {"on_each_member's_sign": {"agree": 4, "disagree": 0}, "on_each_pair's_order": {"agree": 3, "disagree": 0, "too_close_to_tell": 3}, "mean_difference": -0.312, "mean_absolute_difference_as_percent_of_the_mean_size": 22.7, "mean_absolute_difference_in_changes_between_members_as_percent_of_their_mean_size": 3.4}, "HSE06 against r²SCAN+rVV10": {"on_each_member's_sign": {"agree": 3, "disagree": 0}, "on_each_pair's_order": {"agree": 2, "disagree": 0, "too_close_to_tell": 1}, "mean_difference": -0.314, "mean_absolute_difference_as_percent_of_the_mean_size": 23.1, "mean_absolute_difference_in_changes_between_members_as_percent_of_their_mean_size": 3.8}}}, {"quantity": "the film's energy over the compound's usual crystal, against free H2O at 0 K, in meV per cation", "methods_and_checks": ["Single points, in VASP unless another code is named, on r²SCAN+rVV10 structures that the learned potential PET-MAD searched, at 0 K with static nuclei. One-shot HSE06 is HSE06's energy and levels on r²SCAN+rVV10's orbitals, without self-consistency. It hasn't been checked against measurements. A search with twice the effort, from another seed, found a lower form, by over 0.02 J/m², in 3 of 34 films with an ending or moved ions that keep their phase. The largest gain was 0.09 J/m², or 8% of their mean surface energy. The records give the forms so found, but a film with no such start may have missed as much."], "members": [{"member": "4 layers", "note": "The bare film that its change counts from is only metastable, 0.52 J/m² over one that has left the phase, in r²SCAN+rVV10.", "r²SCAN+rVV10": 794.6, "r²SCAN": 686.0, "PBEsol": 636.5, "LDA": 715.6, "one-shot HSE06": 640.6, "HSE06": 639.5}, {"member": "6 layers", "note": "The bare film that its change counts from lies on another cut of the crystal, so that change includes rearranging the film from one cut to the other. The bare film that its change counts from is only metastable, 0.51 J/m² over one that has left the phase, in r²SCAN+rVV10.", "r²SCAN+rVV10": 583.6, "r²SCAN": 514.0, "PBEsol": 481.1, "LDA": 531.4, "one-shot HSE06": 489.9, "HSE06": 489.1}, {"member": "8 layers", "note": "The bare film that its change counts from is only metastable, 0.35 J/m² over one that has left the phase, in r²SCAN+rVV10.", "r²SCAN+rVV10": 446.7, "r²SCAN": 397.9, "PBEsol": 373.5, "LDA": 408.2, "one-shot HSE06": 382.4, "HSE06": 382.1}, {"member": "12 layers", "note": "The bare film that its change counts from lies on another cut of the crystal, so that change includes rearranging the film from one cut to the other. The bare film that its change counts from is only metastable, 0.46 J/m² over one that has left the phase, in r²SCAN+rVV10.", "r²SCAN+rVV10": 311.4, "r²SCAN": 284.1, "PBEsol": 267.9, "LDA": 287.1, "one-shot HSE06": 277.8}], "agreement": {"margin": 3.0, "all methods": {"on_each_member's_sign": {"agree": 4, "disagree": 0}, "on_each_pair's_order": {"agree": 6, "disagree": 0}}, "r²SCAN against r²SCAN+rVV10": {"on_each_member's_sign": {"agree": 4, "disagree": 0}, "on_each_pair's_order": {"agree": 6, "disagree": 0}, "mean_difference": -63.6, "mean_absolute_difference_as_percent_of_the_mean_size": 11.9, "mean_absolute_difference_in_changes_between_members_as_percent_of_their_mean_size": 16.7}, "PBEsol against r²SCAN+rVV10": {"on_each_member's_sign": {"agree": 4, "disagree": 0}, "on_each_pair's_order": {"agree": 6, "disagree": 0}, "mean_difference": -94.3, "mean_absolute_difference_as_percent_of_the_mean_size": 17.7, "mean_absolute_difference_in_changes_between_members_as_percent_of_their_mean_size": 23.5}, "LDA against r²SCAN+rVV10": {"on_each_member's_sign": {"agree": 4, "disagree": 0}, "on_each_pair's_order": {"agree": 6, "disagree": 0}, "mean_difference": -48.5, "mean_absolute_difference_as_percent_of_the_mean_size": 9.1, "mean_absolute_difference_in_changes_between_members_as_percent_of_their_mean_size": 11.2}, "one-shot HSE06 against r²SCAN+rVV10": {"on_each_member's_sign": {"agree": 4, "disagree": 0}, "on_each_pair's_order": {"agree": 6, "disagree": 0}, "mean_difference": -86.4, "mean_absolute_difference_as_percent_of_the_mean_size": 16.2, "mean_absolute_difference_in_changes_between_members_as_percent_of_their_mean_size": 24.6}, "HSE06 against r²SCAN+rVV10": {"on_each_member's_sign": {"agree": 3, "disagree": 0}, "on_each_pair's_order": {"agree": 3, "disagree": 0}, "mean_difference": -105.0, "mean_absolute_difference_as_percent_of_the_mean_size": 17.2, "mean_absolute_difference_in_changes_between_members_as_percent_of_their_mean_size": 26.0}}}, {"quantity": "the film's gap, in eV", "methods_and_checks": ["Single points, in VASP unless another code is named, on r²SCAN+rVV10 structures that the learned potential PET-MAD searched, at 0 K with static nuclei. One-shot HSE06 is HSE06's energy and levels on r²SCAN+rVV10's orbitals, without self-consistency. The crystals' ionisation energies in HSE06, one-shot or self-consistent, against 9 from photoemission on oxides and GaN: 7% off on average (our mark is 10%), and 3 are too large in size; the changes between them are 71% off (mark 50%), and 24 of 27 go the right way. This missed our marks. A search with twice the effort, from another seed, found a lower form, by over 0.02 J/m², in 3 of 34 films with an ending or moved ions that keep their phase. The largest gain was 0.09 J/m², or 8% of their mean surface energy. The records give the forms so found, but a film with no such start may have missed as much. With hydrogen on the faces, the levels depend on which of several nearly tied arrangements is lowest. In 33 of our first 94 watered films with several forms, those within 0.1 eV of each other differed by over 0.5 eV in the vacuum's step, and by up to 1.9 eV, or 30% of an ionisation energy. One-shot gaps are wider than self-consistent ones by 10% in TiO2, 32% in CeO2, and within 5% of them in our other compounds that had both."], "members": [{"member": "4 layers", "note": "The bare film that its change counts from is only metastable, 0.52 J/m² over one that has left the phase, in r²SCAN+rVV10.", "r²SCAN+rVV10": 4.17, "one-shot HSE06": 5.36, "HSE06": 5.2}, {"member": "6 layers", "note": "The bare film that its change counts from lies on another cut of the crystal, so that change includes rearranging the film from one cut to the other. The bare film that its change counts from is only metastable, 0.51 J/m² over one that has left the phase, in r²SCAN+rVV10.", "r²SCAN+rVV10": 4.07, "one-shot HSE06": 5.27, "HSE06": 5.08}, {"member": "8 layers", "note": "The bare film that its change counts from is only metastable, 0.35 J/m² over one that has left the phase, in r²SCAN+rVV10.", "r²SCAN+rVV10": 3.97, "one-shot HSE06": 5.16, "HSE06": 4.94}, {"member": "12 layers", "note": "The bare film that its change counts from lies on another cut of the crystal, so that change includes rearranging the film from one cut to the other. The bare film that its change counts from is only metastable, 0.46 J/m² over one that has left the phase, in r²SCAN+rVV10.", "r²SCAN+rVV10": 3.83, "one-shot HSE06": 5.02}], "agreement": {"margin": 0.05, "all methods": {"on_each_member's_sign": {"agree": 4, "disagree": 0}, "on_each_pair's_order": {"agree": 6, "disagree": 0}}, "one-shot HSE06 against r²SCAN+rVV10": {"on_each_member's_sign": {"agree": 4, "disagree": 0}, "on_each_pair's_order": {"agree": 6, "disagree": 0}, "mean_difference": 1.19, "mean_absolute_difference_as_percent_of_the_mean_size": 29.7, "mean_absolute_difference_in_changes_between_members_as_percent_of_their_mean_size": 2.7}, "HSE06 against r²SCAN+rVV10": {"on_each_member's_sign": {"agree": 3, "disagree": 0}, "on_each_pair's_order": {"agree": 3, "disagree": 0}, "mean_difference": 1.0, "mean_absolute_difference_as_percent_of_the_mean_size": 24.7, "mean_absolute_difference_in_changes_between_members_as_percent_of_their_mean_size": 30.0}}}, {"quantity": "the crystal's ionisation energy through the film's faces, as their mean, in eV", "methods_and_checks": ["Single points, in VASP unless another code is named, on r²SCAN+rVV10 structures that the learned potential PET-MAD searched, at 0 K with static nuclei. One-shot HSE06 is HSE06's energy and levels on r²SCAN+rVV10's orbitals, without self-consistency. The crystals' ionisation energies in HSE06, one-shot or self-consistent, against 9 from photoemission on oxides and GaN: 7% off on average (our mark is 10%), and 3 are too large in size; the changes between them are 71% off (mark 50%), and 24 of 27 go the right way. This missed our marks. A search with twice the effort, from another seed, found a lower form, by over 0.02 J/m², in 3 of 34 films with an ending or moved ions that keep their phase. The largest gain was 0.09 J/m², or 8% of their mean surface energy. The records give the forms so found, but a film with no such start may have missed as much. With hydrogen on the faces, the levels depend on which of several nearly tied arrangements is lowest. In 33 of our first 94 watered films with several forms, those within 0.1 eV of each other differed by over 0.5 eV in the vacuum's step, and by up to 1.9 eV, or 30% of an ionisation energy. One-shot gaps are wider than self-consistent ones by 10% in TiO2, 32% in CeO2, and within 5% of them in our other compounds that had both."], "members": [{"member": "4 layers", "note": "The bare film that its change counts from is only metastable, 0.52 J/m² over one that has left the phase, in r²SCAN+rVV10.", "r²SCAN+rVV10": 6.71, "one-shot HSE06": 7.47, "HSE06": 7.46}, {"member": "6 layers", "note": "The bare film that its change counts from lies on another cut of the crystal, so that change includes rearranging the film from one cut to the other. The bare film that its change counts from is only metastable, 0.51 J/m² over one that has left the phase, in r²SCAN+rVV10.", "r²SCAN+rVV10": 6.81, "one-shot HSE06": 7.56, "HSE06": 7.55}, {"member": "8 layers", "note": "The bare film that its change counts from is only metastable, 0.35 J/m² over one that has left the phase, in r²SCAN+rVV10.", "r²SCAN+rVV10": 6.77, "one-shot HSE06": 7.52, "HSE06": 7.51}, {"member": "12 layers", "note": "The bare film that its change counts from lies on another cut of the crystal, so that change includes rearranging the film from one cut to the other. The bare film that its change counts from is only metastable, 0.46 J/m² over one that has left the phase, in r²SCAN+rVV10.", "r²SCAN+rVV10": 6.76, "one-shot HSE06": 7.51}], "agreement": {"margin": 0.05, "all methods": {"on_each_member's_sign": {"agree": 4, "disagree": 0}, "on_each_pair's_order": {"agree": 1, "disagree": 0, "too_close_to_tell": 5}}, "one-shot HSE06 against r²SCAN+rVV10": {"on_each_member's_sign": {"agree": 4, "disagree": 0}, "on_each_pair's_order": {"agree": 1, "disagree": 0, "too_close_to_tell": 5}, "mean_difference": 0.752, "mean_absolute_difference_as_percent_of_the_mean_size": 11.1, "mean_absolute_difference_in_changes_between_members_as_percent_of_their_mean_size": 9.7}, "HSE06 against r²SCAN+rVV10": {"on_each_member's_sign": {"agree": 3, "disagree": 0}, "on_each_pair's_order": {"agree": 1, "disagree": 0, "too_close_to_tell": 2}, "mean_difference": 0.743, "mean_absolute_difference_as_percent_of_the_mean_size": 11.0, "mean_absolute_difference_in_changes_between_members_as_percent_of_their_mean_size": 10.0}}}, {"quantity": "the energy of the change from the bare film, against free H2O at 0 K, in eV for each pair of charges", "methods_and_checks": ["Single points, in VASP unless another code is named, on r²SCAN+rVV10 structures that the learned potential PET-MAD searched, at 0 K with static nuclei. One-shot HSE06 is HSE06's energy and levels on r²SCAN+rVV10's orbitals, without self-consistency. It hasn't been checked against measurements. A search with twice the effort, from another seed, found a lower form, by over 0.02 J/m², in 3 of 34 films with an ending or moved ions that keep their phase. The largest gain was 0.09 J/m², or 8% of their mean surface energy. The records give the forms so found, but a film with no such start may have missed as much."], "members": [{"member": "4 layers", "note": "The bare film that its change counts from is only metastable, 0.52 J/m² over one that has left the phase, in r²SCAN+rVV10.", "r²SCAN+rVV10": -3.421, "r²SCAN": -3.269, "PBEsol": -3.162, "LDA": -3.605, "one-shot HSE06": -3.103, "HSE06": -3.103}, {"member": "6 layers", "note": "The bare film that its change counts from lies on another cut of the crystal, so that change includes rearranging the film from one cut to the other. The bare film that its change counts from is only metastable, 0.51 J/m² over one that has left the phase, in r²SCAN+rVV10.", "r²SCAN+rVV10": -3.341, "r²SCAN": -3.187, "PBEsol": -3.081, "LDA": -3.508, "one-shot HSE06": -3.008, "HSE06": -2.995}, {"member": "8 layers", "note": "The bare film that its change counts from is only metastable, 0.35 J/m² over one that has left the phase, in r²SCAN+rVV10.", "r²SCAN+rVV10": -2.992, "r²SCAN": -2.823, "PBEsol": -2.638, "LDA": -2.949, "one-shot HSE06": -2.592, "HSE06": -2.582}, {"member": "12 layers", "note": "The bare film that its change counts from lies on another cut of the crystal, so that change includes rearranging the film from one cut to the other. The bare film that its change counts from is only metastable, 0.46 J/m² over one that has left the phase, in r²SCAN+rVV10.", "r²SCAN+rVV10": -4.087, "r²SCAN": -3.881, "PBEsol": -3.758, "LDA": -4.174, "one-shot HSE06": -3.585}], "agreement": {"margin": 0.03, "all methods": {"on_each_member's_sign": {"agree": 4, "disagree": 0}, "on_each_pair's_order": {"agree": 6, "disagree": 0}}, "r²SCAN against r²SCAN+rVV10": {"on_each_member's_sign": {"agree": 4, "disagree": 0}, "on_each_pair's_order": {"agree": 6, "disagree": 0}, "mean_difference": 0.17, "mean_absolute_difference_as_percent_of_the_mean_size": 4.9, "mean_absolute_difference_in_changes_between_members_as_percent_of_their_mean_size": 5.3}, "PBEsol against r²SCAN+rVV10": {"on_each_member's_sign": {"agree": 4, "disagree": 0}, "on_each_pair's_order": {"agree": 6, "disagree": 0}, "mean_difference": 0.3, "mean_absolute_difference_as_percent_of_the_mean_size": 8.7, "mean_absolute_difference_in_changes_between_members_as_percent_of_their_mean_size": 10.5}, "LDA against r²SCAN+rVV10": {"on_each_member's_sign": {"agree": 4, "disagree": 0}, "on_each_pair's_order": {"agree": 6, "disagree": 0}, "mean_difference": -0.0988, "mean_absolute_difference_as_percent_of_the_mean_size": 3.5, "mean_absolute_difference_in_changes_between_members_as_percent_of_their_mean_size": 22.6}, "one-shot HSE06 against r²SCAN+rVV10": {"on_each_member's_sign": {"agree": 4, "disagree": 0}, "on_each_pair's_order": {"agree": 6, "disagree": 0}, "mean_difference": 0.388, "mean_absolute_difference_as_percent_of_the_mean_size": 11.2, "mean_absolute_difference_in_changes_between_members_as_percent_of_their_mean_size": 18.4}, "HSE06 against r²SCAN+rVV10": {"on_each_member's_sign": {"agree": 3, "disagree": 0}, "on_each_pair's_order": {"agree": 3, "disagree": 0}, "mean_difference": 0.358, "mean_absolute_difference_as_percent_of_the_mean_size": 11.0, "mean_absolute_difference_in_changes_between_members_as_percent_of_their_mean_size": 21.4}}}, {"quantity": "the mean surface stress, in N/m", "methods_and_checks": ["Single points, in VASP unless another code is named, on r²SCAN+rVV10 structures that the learned potential PET-MAD searched, at 0 K with static nuclei. One-shot HSE06 is HSE06's energy and levels on r²SCAN+rVV10's orbitals, without self-consistency. It hasn't been checked against measurements. A search with twice the effort, from another seed, found a lower form, by over 0.02 J/m², in 3 of 34 films with an ending or moved ions that keep their phase. The largest gain was 0.09 J/m², or 8% of their mean surface energy. The records give the forms so found, but a film with no such start may have missed as much."], "members": [{"member": "4 layers", "note": "The bare film that its change counts from is only metastable, 0.52 J/m² over one that has left the phase, in r²SCAN+rVV10.", "r²SCAN+rVV10": 1.32}, {"member": "6 layers", "note": "The bare film that its change counts from lies on another cut of the crystal, so that change includes rearranging the film from one cut to the other. The bare film that its change counts from is only metastable, 0.51 J/m² over one that has left the phase, in r²SCAN+rVV10.", "r²SCAN+rVV10": 1.78}, {"member": "8 layers", "note": "The bare film that its change counts from is only metastable, 0.35 J/m² over one that has left the phase, in r²SCAN+rVV10.", "r²SCAN+rVV10": 1.77}, {"member": "12 layers", "note": "The bare film that its change counts from lies on another cut of the crystal, so that change includes rearranging the film from one cut to the other. The bare film that its change counts from is only metastable, 0.46 J/m² over one that has left the phase, in r²SCAN+rVV10.", "r²SCAN+rVV10": 1.89}]}, {"quantity": "the vacuum's level beside the polarisation's negative face, over that beside its positive one, in eV", "methods_and_checks": ["Single points, in VASP unless another code is named, on r²SCAN+rVV10 structures that the learned potential PET-MAD searched, at 0 K with static nuclei. One-shot HSE06 is HSE06's energy and levels on r²SCAN+rVV10's orbitals, without self-consistency. It hasn't been checked against measurements. A search with twice the effort, from another seed, found a lower form, by over 0.02 J/m², in 3 of 34 films with an ending or moved ions that keep their phase. The largest gain was 0.09 J/m², or 8% of their mean surface energy. The records give the forms so found, but a film with no such start may have missed as much. With hydrogen on the faces, the levels depend on which of several nearly tied arrangements is lowest. In 33 of our first 94 watered films with several forms, those within 0.1 eV of each other differed by over 0.5 eV in the vacuum's step, and by up to 1.9 eV, or 30% of an ionisation energy."], "members": [{"member": "4 layers", "note": "The bare film that its change counts from is only metastable, 0.52 J/m² over one that has left the phase, in r²SCAN+rVV10.", "r²SCAN+rVV10": -1.13, "r²SCAN": -1.14, "PBEsol": -1.01, "LDA": -0.97}, {"member": "6 layers", "note": "The bare film that its change counts from lies on another cut of the crystal, so that change includes rearranging the film from one cut to the other. The bare film that its change counts from is only metastable, 0.51 J/m² over one that has left the phase, in r²SCAN+rVV10.", "r²SCAN+rVV10": -1.15, "r²SCAN": -1.16, "PBEsol": -1.02, "LDA": -0.97}, {"member": "8 layers", "note": "The bare film that its change counts from is only metastable, 0.35 J/m² over one that has left the phase, in r²SCAN+rVV10.", "r²SCAN+rVV10": -1.24, "r²SCAN": -1.26, "PBEsol": -1.1, "LDA": -1.05}, {"member": "12 layers", "note": "The bare film that its change counts from lies on another cut of the crystal, so that change includes rearranging the film from one cut to the other. The bare film that its change counts from is only metastable, 0.46 J/m² over one that has left the phase, in r²SCAN+rVV10.", "r²SCAN+rVV10": -1.38, "r²SCAN": -1.4, "PBEsol": -1.22, "LDA": -1.16}], "agreement": {"margin": 0.05, "all methods": {"on_each_member's_sign": {"agree": 4, "disagree": 0}, "on_each_pair's_order": {"agree": 5, "disagree": 0, "too_close_to_tell": 1}}, "r²SCAN against r²SCAN+rVV10": {"on_each_member's_sign": {"agree": 4, "disagree": 0}, "on_each_pair's_order": {"agree": 5, "disagree": 0, "too_close_to_tell": 1}, "mean_difference": -0.015, "mean_absolute_difference_as_percent_of_the_mean_size": 1.2, "mean_absolute_difference_in_changes_between_members_as_percent_of_their_mean_size": 4.8}, "PBEsol against r²SCAN+rVV10": {"on_each_member's_sign": {"agree": 4, "disagree": 0}, "on_each_pair's_order": {"agree": 5, "disagree": 0, "too_close_to_tell": 1}, "mean_difference": 0.137, "mean_absolute_difference_as_percent_of_the_mean_size": 11.2, "mean_absolute_difference_in_changes_between_members_as_percent_of_their_mean_size": 15.5}, "LDA against r²SCAN+rVV10": {"on_each_member's_sign": {"agree": 4, "disagree": 0}, "on_each_pair's_order": {"agree": 5, "disagree": 0, "too_close_to_tell": 1}, "mean_difference": 0.187, "mean_absolute_difference_as_percent_of_the_mean_size": 15.3, "mean_absolute_difference_in_changes_between_members_as_percent_of_their_mean_size": 22.6}}}, {"quantity": "the polar shift in the film's middle, as a percentage of the crystal's", "methods_and_checks": ["Single points, in VASP unless another code is named, on r²SCAN+rVV10 structures that the learned potential PET-MAD searched, at 0 K with static nuclei. One-shot HSE06 is HSE06's energy and levels on r²SCAN+rVV10's orbitals, without self-consistency. It hasn't been checked against measurements. A search with twice the effort, from another seed, found a lower form, by over 0.02 J/m², in 3 of 34 films with an ending or moved ions that keep their phase. The largest gain was 0.09 J/m², or 8% of their mean surface energy. The records give the forms so found, but a film with no such start may have missed as much. With hydrogen on the faces, the levels depend on which of several nearly tied arrangements is lowest. In 33 of our first 94 watered films with several forms, those within 0.1 eV of each other differed by over 0.5 eV in the vacuum's step, and by up to 1.9 eV, or 30% of an ionisation energy."], "members": [{"member": "4 layers", "note": "The bare film that its change counts from is only metastable, 0.52 J/m² over one that has left the phase, in r²SCAN+rVV10.", "r²SCAN+rVV10": 113.0}, {"member": "6 layers", "note": "The bare film that its change counts from lies on another cut of the crystal, so that change includes rearranging the film from one cut to the other. The bare film that its change counts from is only metastable, 0.51 J/m² over one that has left the phase, in r²SCAN+rVV10.", "r²SCAN+rVV10": 107.0}, {"member": "8 layers", "note": "The bare film that its change counts from is only metastable, 0.35 J/m² over one that has left the phase, in r²SCAN+rVV10.", "r²SCAN+rVV10": 105.0}, {"member": "12 layers", "note": "The bare film that its change counts from lies on another cut of the crystal, so that change includes rearranging the film from one cut to the other. The bare film that its change counts from is only metastable, 0.46 J/m² over one that has left the phase, in r²SCAN+rVV10.", "r²SCAN+rVV10": 103.0}]}]}